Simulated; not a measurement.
{"step": "TaBr5* → TaBr4* + Br*", "covered_by": "CH3CH(CH2)CH3*, 5 in the cell, or 3.6 a nm²", "abbreviations": {"CH3CH(CH2)CH3": "isobutyl, C4H9"}, "face": "Al₃Ta(110)", "about": "Part of a network of reactions for the thermal atomic layer deposition of Al3Ta on itself. The slab was cut from the crystal at rev-vdW-DF2's lattice (a = 3.846, c = 8.550 Å), and is 8.1 Å thick, with its lowest 57% of atoms held and Al outermost. In rev-vdW-DF2 it had the lowest surface energy of 23 endings of 9 low-index faces that aren't polar, each in its smallest cell, at chemical potentials midway between those of the film's equilibria with its two neighbouring solids. In rev-vdW-DF2's tests of this slab with Cl, CO and an adatom, a finer k-mesh than the energies' moved an energy of adsorption by up to 0.01 eV (0.7%), a wider cell (where the site was the same) by 0.01 eV (0.6%), and more held layers by 0.04 eV (2.3%), where the percentages are of those energies' mean size.", "method": "Plane-wave PAW DFT in our DFT code. rev-vdW-DF2 made the structures and vibrations, from starts that learned potentials proposed, and r²SCAN+rVV10, optB88-vdW and RPBE are single points on those structures. optB88-vdW is close kin to rev-vdW-DF2, so their agreement shows little. RPBE has no dispersion, so it binds large fragments too weakly, to the slab and to each other. A star marks what is adsorbed. Energies are electronic, with no zero-point energy unless they say so. PET-MAD ran with D3 dispersion. The slab is Al66Ta18, with its lowest 48 atoms held, in a cell of 1.40 nm² by 27.5 Å, with a dipole correction. Its k-mesh is 2×2 shifted for structures and 3×3 for energies, which are extrapolated from a Gaussian smearing of 0.2 eV. Each energy had a search for lower electronic states. rev-vdW-DF2's also tested for a magnet, and the other methods have spin only where it found one. In a bond or a structure the slab's atoms are marked (s) and the layer's (l), and z is from the slab's highest atom under the layer alone. Atoms count as bonded within 1.22 times the sum of their covalent radii plus 0.1 Å, and hollows of different stacking aren't told apart. Wavenumbers are with the slab held still, so by the reduced mass the stretch of a bond to one of its atoms is too low, by up to about half where that atom is much the lighter. The layer is held still too, so the stretch of a heavy atom's bond to one of its light atoms can be several times too low. The layer's copies are spectators, and whatever the equation names is added to them. Every structure has that same count, which stay whole on the slab but are arranged anew, and its energy is taken against the layer alone, as its own search arranged it, which needn't be the lowest way. What is added can squeeze the spectators into the rest of a small cell, which can cost more than on a wide face at this coverage. Only a metal atom that is added, bare or in a complex, may bond to spectators, and not if one of its ligands is their like. Any other bond to one counts as another species, and so as another step. Whether such a layer would form, or last at a process's temperature, isn't tested here. Each reactant and product is at its lowest found, in a cell of its own with the whole layer. But TaBr5* was sought by landing the free molecule, so a lower form may lie behind a barrier. A path may pass through such a form, and the values still count from the given one.", "the_layer_alone_in_rev-vdW-DF2": {"copies_by_their_bonds": {"C to 1 Al": 5}}, "search": "The learned potential PET-MAD began 18 scans and 40 guesses with the bonds half made, tried tops in 64 further arrangements of the spectators, and refined the lowest. DFT tried 3 of its lowest paths, and a lower one may exist. Moves between sites, of the spectators too, are taken to be faster than the step.", "known_errors": ["Against 15 barriers of small molecules on Ru, Rh, Ir and NiAl, derived from measurements (three are those of functionals that match molecular beams, one of them RPBE), the mean absolute error was 0.41 eV (46% of the mean size) in rev-vdW-DF2, 0.50 (55%) in r²SCAN+rVV10, 0.35 (39%) in optB88-vdW and 0.16 (18%) in RPBE. On average rev-vdW-DF2 put the 7 from the gas 0.56 eV (77%) too low, the 5 splittings on the surface 0.29 eV (31%) too low and the 3 recombinations 0.28 eV (22%) too high. In rev-vdW-DF2, 29 differences between them of over 0.2 eV (0.87 on average) were 58% off, and 86% had the right sign. So rev-vdW-DF2 missed our pass mark (0.2 eV and 25%, with differences under 50% off and 85% right in sign). RPBE met it. Trends between faces are barely tested. No measured case had a halogen, a precursor or a large ligand, or was on Mo or a silicide.", "In all 26 whole reactions that were checked against tabulated enthalpies (of metal halides, carbonyls and RuO₄), all four methods put the way from the gaseous precursor to the film too far uphill, by a mean 1.6 to 1.9 eV a molecule (47% to 57% of the mean size). Their spread doesn't show this error, and how it's shared among the steps is unknown.", "That check is of clean faces. Among spectators only two values were checked, water's binding among O on Ru and CO's barrier to burning among O on Rh (with 0.44 of a layer, against the measured 0.5), and the mean absolute error was 0.18 eV (20% of the mean size) in rev-vdW-DF2, 0.33 (37%) in r²SCAN+rVV10, 0.18 (21%) in optB88-vdW and 0.27 (30%) in RPBE. These are too few for a pass.", "A lower arrangement may exist. A fragment that is no step's reactant has seldom had such a start.", "Of 161 random states and tops on covered faces, a search twice as long from another seed found one lower by over 0.1 eV for 29 (18%), by 1.12 eV at most, and only a higher one for 25. It found one for 1 of the 2 that had none.", "In 14 random cases with no spin in the narrower cells, VASP's r²SCAN+rVV10 gave the saddles' heights over their two ends within 0.008 eV of this program's on average (1.0% of their mean size), and 0.04 eV at worst."], "outcome": "The top is a saddle that was converged on DFT's forces, with a negative curvature along its mode. DFT relaxations from its two sides gave the structures before and after it. Those could stop at 0.05 eV/Å, so either may be a shelf and no true minimum.", "top_above_the_reactants_eV": {"covered": {"rev-vdW-DF2": 0.53, "r²SCAN+rVV10": 0.47, "optB88-vdW": 0.47, "RPBE": 0.7, "range": "0.23 eV, 42% of their mean size (0.06 eV without RPBE)"}, "clean": {"rev-vdW-DF2": 0.13, "r²SCAN+rVV10": 0.24, "optB88-vdW": 0.16, "RPBE": 0.19}}, "top_above_the_free_molecule_eV": {"covered": {"rev-vdW-DF2": 0.08, "r²SCAN+rVV10": -0.1, "optB88-vdW": -0.25, "RPBE": 1.85, "range": "2.10 eV, 368% of their mean size (0.33 eV without RPBE)", "signs": "differ"}, "clean": {"rev-vdW-DF2": -2.23, "r²SCAN+rVV10": -2.4, "optB88-vdW": -2.21, "RPBE": -0.73}}, "rise_of_the_top_from_the_clean_face_eV": {"rev-vdW-DF2": 2.3, "r²SCAN+rVV10": 2.3, "optB88-vdW": 1.96, "RPBE": 2.58, "range": "0.62 eV, 27% of their mean size (0.34 eV without RPBE)", "signs": "agree"}, "rates": {"about": "By transition-state theory, at kT/h over the highest in free energy of the top and the two sides, with no tunnelling, diffusion or count of equivalent paths. Where two fragments meet, a constant is per site, and is to be multiplied by both coverages. The adsorbate's atoms vibrate harmonically on a rigid slab, with imaginary modes and those under 50 cm⁻¹ raised to that, which understates the entropy of what is loosely bound. They leave out the layer's own vibrations and the entropy of its arrangements. The products apart have no energy here, so no rise to them is counted.", "°C": [200, 300, 400], "forward": {"rev-vdW-DF2_zero_point_change_to_the_top_eV": -0.01, "rev-vdW-DF2_prefactor_over_the_top_at_300_°C_per_s": "5.7e+12", "log10_rate_constant_per_s": {"rev-vdW-DF2": [7.2, 8.2, 8.9], "r²SCAN+rVV10": [7.8, 8.7, 9.3], "optB88-vdW": [7.8, 8.7, 9.3], "RPBE": [5.4, 6.7, 7.6], "range": [2.4, 2.0, 1.7], "range_without_RPBE": [0.6, 0.5, 0.4]}}, "from_the_gas": {"about": "Of an ideal gas that is trapped at every collision, and then either leaves or takes this step, on 15 sites a nm². It assumes a free way to where the path begins, which may be a ready hole in the layer, so the real chance may be orders of magnitude lower.", "collisions_per_site_and_s_at_10_Pa": [3400.0, 3000.0, 2800.0], "log10_chance_per_collision_if_the_way_in_is_free": {"rev-vdW-DF2": [-6.0, -5.6, -5.3], "r²SCAN+rVV10": [-4.1, -4.1, -4.0], "optB88-vdW": [-2.5, -2.8, -2.9], "RPBE": [-24.8, -21.2, -18.6], "range": [22.3, 18.4, 15.7], "range_without_RPBE": [3.5, 2.8, 2.4]}}}, "in_rev-vdW-DF2": {"apart": {"TaBr5*": "no bond to the slab"}, "along_the_path": {"before": {"eV_against_the_top_on_the_structures_mesh": -0.42, "parting_Ta1–Br4_Å": 2.57, "bonded": "Br to 1 Al (×2)"}, "top": {"eV_against_the_top_on_the_structures_mesh": 0.0, "parting_Ta1–Br4_Å": 3.84, "bonded": "Br to 1 Al"}, "after": {"eV_against_the_top_on_the_structures_mesh": -0.1, "parting_Ta1–Br4_Å": 4.65, "bonded": "Br to 2 Al"}}, "at_the_top": {"bonds_to_the_slab_Å": {"Br4–Al(s)": [2.41]}, "own_bonds_Å": {"Ta1–Br2": 2.41, "Ta1–Br3": 2.42, "Ta1–Br5": 2.41, "Ta1–Br6": 2.42}, "bader_charge_e": -0.62, "bader_charges_e": {"Ta1": 1.88, "Br2": -0.42, "Br3": -0.44, "Br4": -0.76, "Br5": -0.43, "Br6": -0.45}, "work_function_eV": {"the_layer_alone": 4.43, "with_it": 4.38}, "moment_of_the_cell_μB": 0.82, "wavenumbers_cm-1": "15i 10 21 24 29 42 44 57 68 69 72 76 93 148 224 265 274 275", "to_the_nearest_spectators_Å": ["Br6–H(l) 2.69", "Br4–H(l) 2.79", "Br6–H(l) 2.90"], "structure_Å": "Ta1 0.00 0.00 5.34; Br2 0.63 -2.22 6.03; Br3 -2.37 0.21 5.74; Br4 -1.99 -1.04 2.22; Br5 1.04 1.56 6.85; Br6 1.09 0.47 3.23; Al(s) -1.47 -0.72 -0.11; H(l) 3.75 0.80 2.96; H(l) -1.11 -3.68 2.15; H(l) -0.38 2.73 2.14"}}, "notes": ["TaBr5* is bound differently on the clean face (Ta to 4 Al and 1 Ta; Br to 1 Al (×4)), so the two faces' values are of unlike states.", "The two faces' tops are bound in unlike ways, so their difference includes a change of path.", "In RPBE the reactant lies above the free molecule at this structure, so barriers and rates from that state mean little there."], "doubts": ["The barrier to getting through the layer from the gas has no estimate here, and may be what limits this step.", "Some of these results are doubtful; see the notes after them."], "notes_on_the_results": {"doubts": ["The clean face's top had the program's warning on its electronic state: unconfirmed state."]}, "run_times": ["a search for a fragment's layers with the learned potential PET-MAD (214 atoms): 9,356 s on 16 vCPUs (AMD EPYC).", "anneals by molecular dynamics, and relaxations with a learned potential, and not DFT (149 atoms): 115 s on one shared H100.", "relaxations with a learned potential, and not DFT (149 atoms): 2 s on one shared H100.", "rev-vdW-DF2 relaxation of a slab in our DFT code, 5 runs (149 atoms): 161 to 387 s each on 16 vCPUs (AMD EPYC).", "rev-vdW-DF2 single point on a slab in our DFT code, with a search for lower electronic states, 2 runs (149 atoms): 72 to 255 s each on 16 vCPUs (AMD EPYC, Intel Xeon).", "a search for a fragment's poses with the learned potential PET-MAD (90 atoms): 463 s on 16 vCPUs (AMD EPYC).", "a search for a step's saddles with the learned potential PET-MAD, 2 runs (90 to 155 atoms): 709 to 2,367 s each on 16 vCPUs (AMD EPYC, Intel Xeon).", "a search for a fragment's poses among spectators with the learned potential PET-MAD (155 atoms): 1,987 s on 16 vCPUs (Intel Xeon).", "rev-vdW-DF2 search for a saddle and its ends in our DFT code, with the learned potential PET-MAD choosing the steps (155 atoms): 1,873 s on 16 vCPUs (AMD EPYC).", "r²SCAN+rVV10 single point on a slab in our DFT code, with a search for lower electronic states (149 atoms): 186 s on 16 vCPUs (AMD EPYC).", "optB88-vdW single point on a slab in our DFT code, with a search for lower electronic states (149 atoms): 74 s on 16 vCPUs (AMD EPYC).", "RPBE single point on a slab in our DFT code, with a search for lower electronic states (149 atoms): 44 s on 16 vCPUs (AMD EPYC).", "rev-vdW-DF2 single point on a slab in our DFT code, with a search for lower electronic states (155 atoms): 195 s on 32 vCPUs (AMD EPYC).", "r²SCAN+rVV10 single point on a slab in our DFT code, with a search for lower electronic states (155 atoms): 376 s on 32 vCPUs (AMD EPYC).", "optB88-vdW single point on a slab in our DFT code, with a search for lower electronic states (155 atoms): 220 s on 32 vCPUs (Intel Xeon).", "RPBE single point on a slab in our DFT code, with a search for lower electronic states (155 atoms): 136 s on 32 vCPUs (AMD EPYC).", "rev-vdW-DF2 force constants of an adsorbate by finite differences in our DFT code (155 atoms): 1,124 s on 16 vCPUs (AMD EPYC)."]}